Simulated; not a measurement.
{"formula": "SrAg2F11", "space_group": "I4/mcm", "property": "band gap and magnetic moments under pressure", "method": {"name": "r²SCAN, from cells of slightly less and more volume with the shape and atoms relaxed, at 0 K", "program": "dft", "known_error": "In our tests of r²SCAN on nine mostly stiff crystals without moments, the gap's dE/d ln V was on average 1.0 eV from the measured one and its dE/dP 7 meV per GPa, though a soft crystal's error per GPa can be many times that, and those tests say nothing of a magnet's slopes."}, "notes": ["The remaining notes are on the crystal's structure and ground state.", "Where the moments lie on non-metals, the gap in r²SCAN can be far narrower than a hybrid functional's.", "r²SCAN can choose the wrong magnetic order, or give one to a crystal that really has none."], "caution": "Some of these results are doubtful; see the notes after them.", "structure": {"cell": {"a": 9.076, "c": 10.509}, "sites": [["Ag", "8h", 0.1614, 0.6614, 0], ["Sr", "4a", 0, 0, 0.25], ["F", "4d", 0, 0.5, 0], ["F", "8h", 0.3122, 0.8122, 0], ["F", "32m", 0.0598, 0.2314, 0.3709]], "relaxed_in": "r²SCAN", "starting_structure": "a calculated one from the Alexandria database"}, "values": {"gap_slope_with_pressure_meV_per_GPa": -20.9, "gap_slope_with_log_volume_eV": 0.92, "least_direct_gap_slope_with_log_volume_eV": 0.82, "log_moment_slope_with_log_volume": 0.43, "hydrostatic_bulk_modulus_GPa": 44.0}, "ground_state": {"method": "r²SCAN", "program": "dft", "energy_above_hull_meV_per_atom": 37, "band_gap_eV": 0.79, "magnetic_order": "antiferromagnetic"}, "notes_on_the_results": {"notes": ["With 2% less and more volume (steps of 0.02 in ln V), and the shape and atoms relaxed, in the same magnetic order, the pressure changes by +0.93 and −0.83 GPa, which is a bulk modulus of 44.0 GPa. Each 1% of volume changes a by 0.20% and c by 0.60%.", "The r²SCAN gap changes by −19 meV when squeezed and by +18 meV when stretched, so dE/d ln V is 0.92 eV and dE/dP is −20.9 meV per GPa.", "The least direct gap changes by −16 meV when squeezed and by +16 meV when stretched, so its dE/d ln V is 0.82 eV and its dE/dP is −18.6 meV per GPa.", "The integral of the spin density's size, which is 0.09 μB per atom, changes by −0.86% when squeezed and by +0.85% when stretched, so d ln m/d ln V is 0.43.", "A slope of under 1 eV in the volume is within the method's error, so even its sign is unsure."]}, "run_times": {"this_property": ["r²SCAN relaxation in a fixed cell, 5 runs (28 atoms, 5×5×5 k-mesh, spin-polarised): from 25 s (1 step) to 92 s (4 steps) on 16 vCPUs, summing to 4.1 min.", "r²SCAN single point with band energies, 3 runs (28 atoms, 5×5×5 k-mesh, spin-polarised): from 24 s to 70 s (both of those: bands at 43 k-points) on 16 vCPUs, summing to 2.6 min.", "Together these used 1.8 vCPU-hours."]}}